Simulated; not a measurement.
{"formula": "Ca2MgPtAl3Ge2", "space_group": "Amm2", "property": "orbital make-up of the electronic states", "method": {"name": "r²SCAN, with Löwdin's projections of the states", "program": "our DFT code", "known_error": "In our tests on 61 crystals, our DFT code and VASP agreed within 0.05 eV on a centre and 1 point on a share nine times in ten, but another choice of orbitals often changes a share by 10 to 60% of itself, and typically moves a centre by 0.1 eV, or by 0.3 for an early metal's d and 0.7 for a metal's p."}, "notes": ["Our DFT code projects the states on free atoms' orbitals, made orthogonal by Löwdin's method, and our own script averages over energy, so counts and shares are approximate.", "A shell's centre is the mean energy of the middle 80% of its filled states, over all its element's atoms, and its marks are the means around their 10% and 90% points. Its count includes its share of the bonds, so a formally empty shell has one too.", "Energies are from the Fermi level, and states are counted down to −12 eV, or −17 for Al 3p, Ge 4s and Ge 4p. A shell may have gaps between its marks, so its centre is a mean and needn't be a level. Weight in a distant band can pull a mark far out, and the centre too.", "Densities of states are of both spins, and are converged to about 5%, except beside narrow peaks and in dips. Those at the Fermi level are averaged over about 0.1 eV, so beside a steep edge they take in its tail.", "The rest of the states lies in shells that aren't named, such as most elements' outer s, or in no orbital, as between the atoms. Most metals' empty p shells aren't projected on, so their neighbours' counts and shares take in part of that weight.", "The empty d shell of Ca is projected on for the shares, and not for the counts.", "The d shell of Ca is wide enough to take in part of the neighbours' states, so its weight at the Fermi level can be too high.", "These states are calculated without spin–orbit coupling, which would split Pt 5d."], "structure": {"cell": {"a": 4.235, "b": 11.741, "c": 6.965}, "sites": [["Ca", "4d", 0, 0.2133, 0], ["Mg", "2a", 0, 0, 0.3794], ["Pt", "2a", 0, 0, 0.7698], ["Al", "2b", 0.5, 0, 0.0171], ["Al", "4e", 0.5, 0.1162, 0.6668], ["Ge", "4e", 0.5, 0.1586, 0.2849]], "relaxed_in": "r²SCAN", "starting_structure": "a calculated one from the Open Quantum Materials Database"}, "values": {"filled_shells": {"Pt 5d": {"electrons_per_atom": 9.1, "centre_eV": -3.71, "lower_mark_eV": -5.1, "upper_mark_eV": -2.4}, "Al 3p": {"electrons_per_atom": 2.4, "centre_eV": -3.31, "lower_mark_eV": -8.2, "upper_mark_eV": -0.4}, "Ge 4s": {"electrons_per_atom": 1.5, "centre_eV": -8.33, "lower_mark_eV": -9.8, "upper_mark_eV": -3.7}, "Ge 4p": {"electrons_per_atom": 3.6, "centre_eV": -2.26, "lower_mark_eV": -5.1, "upper_mark_eV": -0.5}}, "states_at_the_fermi_level_per_eV_per_atom": 0.29, "mean_states_per_eV_per_atom_in_ranges_from_the_fermi_level": {"−1.5 to 0 eV": 0.45, "−0.3 to 0 eV": 0.44, "0 to 0.3 eV": 0.2, "0 to 1.5 eV": 0.18}, "shares_at_the_fermi_level_percent": {"Al 3p": 32, "Ge 4p": 31, "Ca 3d": 19, "Pt 5d": 3, "Ge 4s": 1, "the rest": 14}, "states_at_the_fermi_level_per_eV_per_atom_of_its_element": {"Ca 3d": 0.25, "Pt 5d": 0.079, "Al 3p": 0.28, "Ge 4s": 0.01, "Ge 4p": 0.4}}, "ground_state": {"method": "r²SCAN", "program": "our DFT code", "energy_above_hull_meV_per_atom": 34, "magnetic_order": "none"}, "notes_on_the_results": {"notes": ["Within 1.5 eV of the Fermi level the density of states, per eV and atom and averaged over about 0.1 eV, is highest (0.57) at −0.40 eV. Within 1.5 eV of the Fermi level it is lowest (0.051) at +0.85 eV."]}, "run_times": {"this_property": ["Our DFT code, r²SCAN single point with density of states, 2 runs (9 atoms, 324 k-points, 1,936-point k-mesh for the density of states): 30 to 35 s each on 16 vCPUs (AMD EPYC).", "Of these, the runs added for the analysis of the shells (methods run: r²SCAN) used 8.0 vCPU-minutes.", "Of these, the runs added for the analysis of the Fermi level (methods run: r²SCAN) used 9.3 vCPU-minutes.", "A calculation may also rest on runs that weren't added for it."]}}